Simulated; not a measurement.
{"formula": "BaVF5", "space_group": "P2_12_12_1", "property": "magnetic ground state among collinear orders", "method": {"name": "r²SCAN+U (U = 1 eV on V)", "program": "dft", "known_error": "On oxides and halides with a U in our tests, it told rightly whether a magnet has a net moment or is an antiferromagnet in 158 of 184, missed measured ordered moments by 0.3 μB on average, and gave an order to 10 of 11 that really have none. Its competing phases and elements may have used one too. Put on one zero, their energies agreed within 0.13 meV per atom in nine of ten, but about one magnetic run in fifty ended in another state."}, "notes": ["The moments are spins alone, and a site's is that within a sphere whose radius is about 0.4 of its atom's shortest bond.", "In our tests on five chlorides and bromides, the gap in r²SCAN with a U was up to 1.5 eV too narrow. We have tested no fluoride, whose gap may be several eV too narrow."], "caution": "Some of these results are doubtful; see the notes after them.", "values": {"magnetic_order": "antiferromagnetic", "kind_of_order_is_decided_in_this_method": true, "net_moment_μB_per_formula_unit": 0.0, "site_moments_μB": {"V": [1.5, -1.5]}, "list_of_orders": [{"order": "the ground state's order (spins opposed in all of the V–V pairs at 3.70 Å, none at 5.62 Å, all at 5.67 Å, all at 5.77 Å and none at 7.25 Å)", "energy_meV_per_magnetic_atom": -3.9}, {"order": "spins opposed in all of the V–V pairs at 3.70 Å, all at 5.62 Å, none at 5.67 Å, half at 5.77 Å and half at 7.25 Å", "energy_meV_per_magnetic_atom": -3.8}, {"order": "spins opposed in all of the V–V pairs at 3.70 Å, none at 5.62 Å, all at 5.67 Å, none at 5.77 Å and all at 7.25 Å", "energy_meV_per_magnetic_atom": -3.8}, {"order": "spins opposed in half of the V–V pairs at 3.70 Å, none at 5.62 Å, half at 5.67 Å, all at 5.77 Å and half at 7.25 Å", "energy_meV_per_magnetic_atom": -2.0}, {"order": "parallel spins", "energy_meV_per_magnetic_atom": 0}]}, "structure": {"cell": {"a": 5.07, "b": 5.622, "c": 14.093}, "sites": [["Ba", "4a", 0.2168, 0.1575, 0.1583], ["V", "4a", 0.198, 0.1459, 0.4141], ["F", "4a", -0.0076, 0.8701, 0.0046], ["F", "4a", 0.048, 0.8916, 0.4839], ["F", "4a", 0.0995, 0.6499, 0.1754], ["F", "4a", 0.1464, 0.0742, 0.8289], ["F", "4a", 0.1737, 0.5935, 0.8414]], "relaxed_in": "r²SCAN+U (U = 1 eV on V)", "starting_structure": "a guess, made by putting other elements into another crystal's structure, and relaxing or resizing it with learned potentials"}, "ground_state": {"method": "r²SCAN+U", "program": "dft", "energy_above_hull_meV_per_atom": 0}, "notes_on_the_results": {"notes": ["By their coarse meshes of k-points, the list's energies can be several meV off.", "Spins are opposed in all of the V–V pairs at 3.70 Å and in none at 5.07 Å. The spins form alternating (100) layers, 2.5 Å apart.", "This is the lowest state found from 13 collinear starts. The list's distances and energies, per V, are from rougher runs with fewer k-points, on the structure relaxed from parallel spins. With the full k-points, and relaxed only where that promised a gain, this state lies 3.9 meV per V below parallel spins. Relaxing this order promised next to no gain, so its structure is the one to which the parallel start relaxed. The list leaves out further states, from −2.0 up.", "The electrons with a U may settle in several states, and this is the lowest that a search found in this cell."]}}